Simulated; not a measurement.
{"material": "amorphous B₀.₉Al₀.₁O₁.₅ on monolayer MoS₂", "family": "amorphous insulators on monolayer channels", "design": {"channel": "MoS2", "host": "B", "guest": "Al", "share": 0.1, "nitrogen": 0}, "what": "one cell of amorphous B₀.₉Al₀.₁O₁.₅", "formula": "Al5B47O78", "method": "Quenched from the melt with the learned potential PET-MAD, which also gave the vibrations, and relaxed with its cell in r²SCAN (our DFT code). The gap with vibrations is from one snapshot, so its difference from the gap at rest is noisy. A gap is at Γ. It passes over one filled level for every 20 anions, and up to as many empty ones that are spread over fewer than ten atoms. The optical permittivity is from r²SCAN in VASP.", "check_against_measurements": {"summary": "This method failed its check, against 20 barriers for holes by photoemission on MoS₂ and WS₂ of one or more layers. A change of insulator was 1.31 eV off (root mean square), where 0.5 was allowed and predicting no change gives 1.28. The values were 1.0 eV off, and the worst, one each of TiO₂ and ZnO, 2.5 eV. Three changes of channel on silica were 0.95 eV off, against 0.57. Six conduction edges by internal photoemission were from 0.4 eV too low to 1.4 eV too high. These figures are from before hydrogen was tethered to the anions in the melt. The channel's gap, which the barrier for electrons subtracts, is unchecked, as are the density, the permittivity and the bonds.", "properties": {}}, "caveats": ["By our own rule, a cell is partly crystallised if its cations' strongest Bragg peak is over half a perfect crystal's. Glassy ones have 0.15 to 0.4 of it, and some lie between.", "The hybrid's gaps of these glasses can miss those of real films by about 2 eV either way. Silica's is 9.9 eV against a measured 8.9 (Afanas'ev and Stesmans, 2000)."], "quench_ps": 14.4, "partly_crystallised": false, "density_g_cm3": 1.655, "optical_permittivity_zz": 1.962, "gap_ev": {"r2scan": 5.95, "hse06": 7.053, "dielectric_dependent_pbe0": 10.436, "dielectric_dependent_pbe0_with_vibrations": 9.969}, "cations": {"Al": {"anions_around": 4.0, "median_bond_angstrom": 1.723}, "B": {"anions_around": 3.0, "median_bond_angstrom": 1.367}}, "largest_force_left_ev_angstrom": 0.055, "structure_from_learned_potential": {"lattice_angstrom": [[12.302, 0.0, 0.0], [0.0, 12.302, 0.0], [0.0, 0.0, 12.302]], "sites_fractional": [["B", 0.5257, 0.7774, 0.0653], ["B", 0.096, 0.6028, 0.8545], ["B", 0.8197, 0.2448, 0.9403], ["O", 0.378, 0.0874, 0.7703], ["O", 0.6622, 0.1695, 0.3758], ["B", 0.4051, 0.8327, 0.9162], ["Al", 0.1195, 0.3723, 0.0967], ["O", 0.9997, 0.1433, 0.2984], ["B", 0.3026, 0.6917, 0.3312], ["O", 0.9758, 0.3907, 0.4914], ["O", 0.4588, 0.0848, 0.2497], ["B", 0.3669, 0.0238, 0.2712], ["O", 0.6662, 0.0204, 0.9654], ["O", 0.3347, 0.429, 0.8808], ["B", 0.0135, 0.5717, 0.1569], ["O", 0.0099, 0.9181, 0.0856], ["B", 0.7058, 0.7046, 0.0522], ["O", 0.297, 0.8041, 0.9191], ["O", 0.7004, 0.3125, 0.708], ["O", 0.8682, 0.8116, 0.4367], ["O", 0.0406, 0.23, 0.8119], ["O", 0.8774, 0.3247, 0.6429], ["B", 0.2498, 0.7044, 0.9144], ["B", 0.6672, 0.2273, 0.2815], ["B", 0.0396, 0.8588, 0.6582], ["O", 0.963, 0.7858, 0.6816], ["O", 0.4133, 0.2653, 0.8393], ["B", 0.6191, 0.734, 0.4115], ["O", 0.9627, 0.9673, 0.3618], ["B", 0.8086, 0.5508, 0.1447], ["O", 0.2222, 0.2771, 0.8302], ["O", 0.8075, 0.9917, 0.4652], ["B", 0.2413, 0.0709, 0.1248], ["O", 0.6755, 0.0944, 0.5524], ["O", 0.0923, 0.322, 0.97], ["O", 0.1396, 0.6978, 0.898], ["B", 0.2687, 0.5164, 0.8821], ["O", 0.0619, 0.2822, 0.6254], ["O", 0.7893, 0.6365, 0.077], ["O", 0.1981, 0.6771, 0.281], ["O", 0.7378, 0.2724, 0.521], ["O", 0.8039, 0.1392, 0.9099], ["B", 0.3351, 0.7074, 0.5406], ["B", 0.9717, 0.3318, 0.5845], ["O", 0.842, 0.9924, 0.0354], ["O", 0.3792, 0.9301, 0.3243], ["B", 0.9963, 0.0712, 0.3835], ["B", 0.6918, 0.1803, 0.4815], ["B", 0.8076, 0.5881, 0.5433], ["B", 0.1308, 0.7304, 0.2], ["Al", 0.4727, 0.8352, 0.276], ["Al", 0.136, 0.6295, 0.4109], ["B", 0.3748, 0.9775, 0.779], ["O", 0.1628, 0.5125, 0.8468], ["O", 0.018, 0.9365, 0.579], ["O", 0.4138, 0.2553, 0.1635], ["O", 0.7786, 0.6951, 0.8196], ["O", 0.1859, 0.9929, 0.0684], ["O", 0.6888, 0.4772, 0.8064], ["O", 0.6634, 0.4444, 0.3518], ["B", 0.9593, 0.2141, 0.0831], ["O", 0.7666, 0.8859, 0.8199], ["O", 0.1648, 0.8255, 0.1599], ["B", 0.3088, 0.255, 0.1288], ["B", 0.8829, 0.9206, 0.4254], ["O", 0.0185, 0.2774, 0.1641], ["O", 0.7301, 0.4807, 0.176], ["O", 0.9922, 0.1099, 0.0735], ["B", 0.0515, 0.204, 0.7053], ["B", 0.1192, 0.9127, 0.1045], ["O", 0.0731, 0.3227, 0.339], ["B", 0.1191, 0.2813, 0.8732], ["B", 0.7386, 0.0041, 0.5516], ["O", 0.6304, 0.0151, 0.7732], ["O", 0.5275, 0.1272, 0.8905], ["O", 0.1404, 0.8617, 0.7068], ["O", 0.6213, 0.7362, 0.5249], ["O", 0.8785, 0.2678, 0.0339], ["B", 0.676, 0.5396, 0.4058], ["O", 0.7276, 0.7888, 0.9805], ["B", 0.772, 0.0504, 0.9718], ["O", 0.5887, 0.819, 0.3533], ["B", 0.3201, 0.3233, 0.8499], ["B", 0.4848, 0.1819, 0.2046], ["O", 0.9943, 0.5987, 0.817], ["B", 0.9479, 0.0081, 0.0626], ["B", 0.6061, 0.0521, 0.8764], ["O", 0.7438, 0.9347, 0.6381], ["O", 0.487, 0.7737, 0.9603], ["B", 0.7117, 0.9459, 0.7435], ["O", 0.5914, 0.2142, 0.2028], ["O", 0.2655, 0.056, 0.2332], ["B", 0.7699, 0.3025, 0.6235], ["Al", 0.6941, 0.5985, 0.7423], ["O", 0.5762, 0.6545, 0.6916], ["B", 0.2442, 0.8485, 0.6728], ["O", 0.4293, 0.9265, 0.8618], ["B", 0.7553, 0.7917, 0.8761], ["O", 0.2472, 0.343, 0.1435], ["O", 0.9122, 0.5325, 0.1809], ["O", 0.3954, 0.7132, 0.2908], ["O", 0.4392, 0.6835, 0.5543], ["B", 0.7215, 0.3732, 0.8015], ["O", 0.3123, 0.6126, 0.9179], ["O", 0.2678, 0.1643, 0.0726], ["B", 0.0322, 0.0462, 0.5803], ["O", 0.4866, 0.8485, 0.1367], ["O", 0.0919, 0.5074, 0.1192], ["O", 0.0434, 0.7267, 0.4418], ["O", 0.7194, 0.5313, 0.5096], ["O", 0.0258, 0.1051, 0.4853], ["B", 0.029, 0.2463, 0.2749], ["O", 0.7764, 0.331, 0.8888], ["O", 0.0358, 0.6805, 0.1797], ["O", 0.0468, 0.0963, 0.6777], ["Al", 0.906, 0.6767, 0.7449], ["O", 0.2644, 0.761, 0.6045], ["O", 0.2788, 0.665, 0.4439], ["B", 0.9344, 0.7244, 0.4521], ["O", 0.8844, 0.6264, 0.4748], ["B", 0.5467, 0.6928, 0.5939], ["O", 0.605, 0.7011, 0.0946], ["O", 0.6476, 0.6364, 0.3618], ["B", 0.056, 0.4031, 0.415], ["O", 0.3257, 0.9167, 0.6997], ["O", 0.8173, 0.5998, 0.6547], ["B", 0.4386, 0.1584, 0.8323], ["B", 0.7154, 0.4099, 0.2596], ["O", 0.7466, 0.3033, 0.2576], ["O", 0.1152, 0.4945, 0.4093]]}, "structure_after_r2scan": {"lattice_angstrom": [[12.178, 0.028, -0.183], [0.028, 12.455, 0.35], [-0.183, 0.35, 12.519]], "sites_fractional": [["B", 0.5371, 0.7526, 0.0666], ["B", 0.0986, 0.5865, 0.8289], ["B", 0.8157, 0.2527, 0.9491], ["O", 0.3763, 0.0596, 0.7631], ["O", 0.6414, 0.1879, 0.3975], ["B", 0.4145, 0.8044, 0.916], ["Al", 0.1311, 0.3709, 0.0896], ["O", 0.9885, 0.1678, 0.3097], ["B", 0.3026, 0.6877, 0.337], ["O", 0.9701, 0.3957, 0.4838], ["O", 0.4628, 0.0522, 0.2339], ["B", 0.3642, 0.0012, 0.2563], ["O", 0.6664, 0.0165, 0.9727], ["O", 0.34, 0.4133, 0.8192], ["B", 0.0347, 0.5664, 0.1455], ["O", 0.016, 0.9272, 0.0903], ["B", 0.7262, 0.6942, 0.0577], ["O", 0.3071, 0.7712, 0.9138], ["O", 0.7009, 0.328, 0.7156], ["O", 0.86, 0.8302, 0.4457], ["O", 0.0301, 0.2401, 0.8155], ["O", 0.8727, 0.3512, 0.6409], ["B", 0.2603, 0.6775, 0.8871], ["B", 0.6583, 0.2266, 0.2951], ["B", 0.0398, 0.8727, 0.6605], ["O", 0.9718, 0.7919, 0.6842], ["O", 0.4062, 0.2416, 0.8038], ["B", 0.6137, 0.7288, 0.4123], ["O", 0.9452, 0.9933, 0.3743], ["B", 0.8333, 0.546, 0.1607], ["O", 0.2181, 0.2622, 0.8337], ["O", 0.7899, 0.0029, 0.4757], ["B", 0.2463, 0.0707, 0.114], ["O", 0.6725, 0.1071, 0.5711], ["O", 0.0981, 0.3214, 0.9685], ["O", 0.1481, 0.6734, 0.8755], ["B", 0.2748, 0.4994, 0.8315], ["O", 0.0541, 0.293, 0.6302], ["O", 0.8129, 0.6282, 0.0854], ["O", 0.1972, 0.685, 0.2826], ["O", 0.728, 0.2852, 0.5342], ["O", 0.7896, 0.151, 0.9228], ["B", 0.324, 0.7147, 0.5413], ["B", 0.9658, 0.3464, 0.5828], ["O", 0.8443, 0.0051, 0.0499], ["O", 0.3689, 0.9033, 0.3049], ["B", 0.9786, 0.0949, 0.3952], ["B", 0.6805, 0.1952, 0.4998], ["B", 0.8015, 0.6012, 0.5458], ["B", 0.1407, 0.7313, 0.1877], ["Al", 0.4708, 0.8147, 0.2675], ["Al", 0.1262, 0.6425, 0.4077], ["B", 0.382, 0.9509, 0.7796], ["O", 0.1636, 0.4982, 0.8095], ["O", 0.0047, 0.9559, 0.5896], ["O", 0.419, 0.2372, 0.1821], ["O", 0.7837, 0.7037, 0.8194], ["O", 0.1932, 0.9967, 0.0548], ["O", 0.6908, 0.4894, 0.8056], ["O", 0.6618, 0.4428, 0.3652], ["B", 0.9646, 0.2193, 0.0912], ["O", 0.7765, 0.8918, 0.8325], ["O", 0.1753, 0.8267, 0.1475], ["B", 0.3178, 0.2466, 0.1329], ["B", 0.8686, 0.939, 0.4356], ["O", 0.0269, 0.2845, 0.1641], ["O", 0.7528, 0.4884, 0.2066], ["O", 0.9997, 0.1165, 0.0887], ["B", 0.0359, 0.2159, 0.7113], ["B", 0.1279, 0.9173, 0.0971], ["O", 0.0686, 0.346, 0.3323], ["B", 0.1165, 0.2797, 0.8748], ["B", 0.7316, 0.0151, 0.5654], ["O", 0.6299, 0.0125, 0.783], ["O", 0.5152, 0.1099, 0.8911], ["O", 0.1466, 0.8793, 0.7003], ["O", 0.6177, 0.7305, 0.5234], ["O", 0.8801, 0.2701, 0.04], ["B", 0.6732, 0.5368, 0.4144], ["O", 0.7451, 0.7794, 0.9849], ["B", 0.7685, 0.0578, 0.984], ["O", 0.5864, 0.8146, 0.3502], ["B", 0.3184, 0.3055, 0.8191], ["B", 0.4911, 0.1558, 0.209], ["O", 0.9924, 0.589, 0.7991], ["B", 0.9527, 0.0181, 0.0739], ["B", 0.6027, 0.0443, 0.8831], ["O", 0.7436, 0.9427, 0.6515], ["O", 0.4991, 0.7457, 0.9624], ["B", 0.7154, 0.9501, 0.7554], ["O", 0.5997, 0.1845, 0.2142], ["O", 0.2646, 0.0479, 0.2225], ["B", 0.7651, 0.3211, 0.63], ["Al", 0.6924, 0.6138, 0.7457], ["O", 0.5708, 0.6711, 0.6968], ["B", 0.2451, 0.8446, 0.6693], ["O", 0.4353, 0.9035, 0.8677], ["B", 0.7671, 0.7926, 0.8818], ["O", 0.2574, 0.3347, 0.1435], ["O", 0.9406, 0.5229, 0.1882], ["O", 0.3994, 0.693, 0.3008], ["O", 0.4305, 0.7013, 0.559], ["B", 0.7229, 0.3863, 0.8053], ["O", 0.3241, 0.591, 0.8653], ["O", 0.2787, 0.1656, 0.068], ["B", 0.0111, 0.0647, 0.5909], ["O", 0.4878, 0.8173, 0.1315], ["O", 0.1083, 0.5061, 0.1001], ["O", 0.0332, 0.7399, 0.4294], ["O", 0.7235, 0.5309, 0.5153], ["O", 0.0023, 0.1265, 0.4962], ["B", 0.027, 0.2652, 0.2773], ["O", 0.7768, 0.3417, 0.8949], ["O", 0.0535, 0.6758, 0.1553], ["O", 0.0195, 0.1109, 0.6869], ["Al", 0.9062, 0.6842, 0.7404], ["O", 0.2468, 0.7629, 0.598], ["O", 0.2714, 0.6704, 0.4475], ["B", 0.9252, 0.7409, 0.4512], ["O", 0.8751, 0.6439, 0.4768], ["B", 0.5404, 0.7021, 0.5958], ["O", 0.6261, 0.6869, 0.1], ["O", 0.6371, 0.6315, 0.3682], ["B", 0.0497, 0.4167, 0.4108], ["O", 0.3413, 0.8859, 0.7029], ["O", 0.8082, 0.6212, 0.6531], ["B", 0.4313, 0.1357, 0.8191], ["B", 0.7177, 0.412, 0.2791], ["O", 0.7333, 0.3052, 0.266], ["O", 0.1068, 0.509, 0.411]]}, "run_times": ["r²SCAN and HSE06 on the channel in our DFT code, 2 runs (3 to 12 atoms): 8 to 30 s each on 16 vCPUs (AMD EPYC, Intel Xeon).", "melt, quench and vibrations of the glass with PET-MAD, 6 runs (130 atoms): 1,109 to 1,446 s each on 4 vCPUs (Intel Xeon).", "r²SCAN relaxation of the glass in our DFT code, 6 runs (130 atoms): 233 to 2,054 s each on 16 vCPUs (AMD EPYC, Intel Xeon).", "levels of the glass in our DFT code, once with HSE06 and twice with dielectric-dependent PBE0, 6 runs (130 atoms): 219 to 491 s each on 16 vCPUs (AMD EPYC, Intel Xeon).", "melt and quench of the film with PET-MAD, 16 runs (157 atoms): 1,131 to 3,409 s each on 4 vCPUs (AMD EPYC, Intel Xeon).", "relaxation of the sheet on the film with PET-MAD and D3, 16 runs (193 atoms): 556 to 1,298 s each on 4 vCPUs (AMD EPYC).", "r²SCAN+rVV10 relaxation of the stack in our DFT code, 16 runs (193 atoms): 62 to 158 s each on 16 vCPUs (AMD EPYC, Intel Xeon)."]}